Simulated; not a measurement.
{"material": "Si₀.₃₄₃₇₅Ge₀.₅₃₁₂₅Sn₀.₁₂₅/Ge on Ge(001)", "family": "junctions of silicon, germanium and tin", "design": {"substrate": "Ge", "face": "001", "first": "Si0.34375Ge0.53125Sn0.125", "second": "Ge"}, "junction": "Si₀.₃₄₃₇₅Ge₀.₅₃₁₂₅Sn₀.₁₂₅/Ge on Ge(001)", "substrate": "Ge", "face": "001", "method": "VASP. Each layer is strained to the substrate's lattice and relaxed in r²SCAN+rVV10. Its band edges are HSE06's, plus the shift that spin–orbit coupling gives the valence edge in r²SCAN. A superlattice of the two, relaxed in r²SCAN, lines them up. An alloy's conduction edge is the centre of its lowest unfolded valley. Its valence edge comes from the centre of its cell's three top levels, split again by the standard three-band formula, with its parents' calculated splitting under this strain and the cell's own strength of spin–orbit coupling.", "check_against_measurements": {"summary": "Against 19 measured junctions on (001), the barrier for holes missed by 0.10 eV on average, which passed narrowly. Most were measured by only one laboratory each, 17 have pure silicon as one side, and only three differ in tin, by up to 10%. The four barriers for electrons all join silicon to alloys with at most 35% germanium, so those in germanium-rich or tin alloys are unchecked, as are junctions of germanium with its tin alloys, the (110) face and the gaps.", "properties": {"barrier for holes": {"bar": "met", "least_change_taken_as_resolved": "0.2 eV"}, "barrier for electrons": {"bar": "missed, with only four measured junctions against the six needed, though those were 0.05 eV off on average", "least_change_taken_as_resolved": "0.2 eV"}}}, "limits": "The atoms are at rest and the interfaces abrupt. Each layer is taken as coherent and uniform, whether or not it could be grown so. This method's gaps are mostly too small, by up to about 0.3 eV in cubic III–V compounds, 0.5 in cubic II–VI ones and 0.9 in ZnO, so it can close a narrow gap that is really open. Against the centre of the top levels in cells of 256 atoms, in r²SCAN without spin–orbit coupling, an alloy's valence edge was mostly within 0.04 eV, but up to 0.12 too low in alloys of very unlike anions, whose highest, partly localised level lay up to 0.18 above it. The small cell also mixes the valleys, so the conduction edge can lie 0.3 eV above the cell's lowest level, and is then uncertain by about 0.1.", "definition": "A barrier is the step in energy that a carrier meets in passing from the first layer into the second, as the mean of the superlattice's two interfaces. For electrons it is the second layer's conduction edge less the first's, and for holes the first layer's valence edge less the second's.", "barriers_eV": {"HSE06": {"electrons": 0.0, "holes": -0.099}, "HSE06 with spin–orbit coupling": {"electrons": 0.0, "holes": -0.101}}, "alignment_as_calculated": "of type II, with electrons in the first layer and holes in the second, whose edges lie 0.72 eV apart, though its smaller barrier is near enough to zero for the method's error to change the type", "first_layer": {"material": "Si0.34375Ge0.53125Sn0.125", "cell": "one special quasirandom structure of 32 atoms", "unstrained_a_by_Vegards_law_A": 5.685, "mean_strain_in_plane_percent": -0.62, "strain_along_growth_axis_percent": 0.28, "mean_tensile_stress_in_plane_GPa": -0.8, "mean_bond_lengths_A": {"Ge–Ge": 2.447, "Ge–Sn": 2.583, "Si–Ge": 2.415, "Si–Si": 2.37, "Si–Sn": 2.537, "Sn–Sn": 2.714}, "band_gap_eV": {"HSE06": 0.911, "HSE06 with spin–orbit coupling": 0.817}, "HSE06_valleys_above_conduction_edge_eV": {"Δ": [0.0, 0.0, 0.01], "X": [0.08, 0.06, 0.05], "L": [0.11, 0.13, 0.14, 0.12], "Γ": [0.66]}, "splitting_of_top_two_valence_bands_from_its_parents_under_this_strain_eV": 0.053, "small_cells_own_highest_level_above_the_valence_edge_eV": 0.026, "structure_before_relaxing": {"cell_A": [[7.99, 0.0, 0.0], [0.0, 7.99, 0.0], [0.0, 0.0, 11.436]], "symbols": ["Si", "Ge", "Sn", "Ge", "Ge", "Si", "Sn", "Si", "Ge", "Ge", "Si", "Si", "Si", "Sn", "Si", "Si", "Ge", "Ge", "Ge", "Ge", "Sn", "Si", "Ge", "Ge", "Si", "Ge", "Ge", "Ge", "Ge", "Si", "Ge", "Ge"], "positions_A": [[0.0, 0.0, 0.715], [1.998, 0.0, 2.144], [1.998, 1.998, 3.574], [0.0, 1.998, 5.003], [0.0, 0.0, 6.433], [1.998, 0.0, 7.862], [1.998, 1.998, 9.292], [0.0, 1.998, 10.721], [0.0, 3.995, 0.715], [1.998, 3.995, 2.144], [1.998, 5.993, 3.574], [0.0, 5.993, 5.003], [0.0, 3.995, 6.433], [1.998, 3.995, 7.862], [1.998, 5.993, 9.292], [0.0, 5.993, 10.721], [3.995, 0.0, 0.715], [5.993, 0.0, 2.144], [5.993, 1.998, 3.574], [3.995, 1.998, 5.003], [3.995, 0.0, 6.433], [5.993, 0.0, 7.862], [5.993, 1.998, 9.292], [3.995, 1.998, 10.721], [3.995, 3.995, 0.715], [5.993, 3.995, 2.144], [5.993, 5.993, 3.574], [3.995, 5.993, 5.003], [3.995, 3.995, 6.433], [5.993, 3.995, 7.862], [5.993, 5.993, 9.292], [3.995, 5.993, 10.721]]}, "structure_after_relaxing": {"cell_A": [[7.99, 0.0, 0.0], [0.0, 7.99, 0.0], [0.0, 0.0, 11.402]], "symbols": ["Si", "Ge", "Sn", "Ge", "Ge", "Si", "Sn", "Si", "Ge", "Ge", "Si", "Si", "Si", "Sn", "Si", "Si", "Ge", "Ge", "Ge", "Ge", "Sn", "Si", "Ge", "Ge", "Si", "Ge", "Ge", "Ge", "Ge", "Si", "Ge", "Ge"], "positions_A": [[-0.045, -0.032, 0.685], [1.949, -0.113, 2.066], [1.977, 2.018, 3.546], [-0.099, 1.999, 5.087], [-0.035, -0.079, 6.446], [1.888, -0.131, 7.885], [1.96, 1.911, 9.362], [-0.1, 1.976, 10.817], [-0.027, 4.034, 0.66], [1.998, 4.107, 2.03], [1.943, 5.967, 3.54], [-0.017, 5.968, 4.953], [-0.135, 4.049, 6.336], [1.968, 4.104, 7.764], [1.949, 6.072, 9.371], [-0.012, 6.023, 10.698], [4.033, -0.035, 0.737], [6.035, -0.025, 2.132], [6.024, 1.996, 3.518], [4.105, 2.059, 4.986], [4.008, -0.044, 6.475], [6.084, -0.021, 7.948], [6.052, 2.021, 9.27], [4.104, 2.02, 10.791], [4.019, 4.042, 0.707], [5.992, 4.024, 2.108], [6.038, 5.995, 3.535], [3.992, 5.936, 4.845], [4.142, 4.042, 6.363], [6.044, 4.032, 7.835], [6.043, 5.98, 9.271], [4.006, 5.987, 10.669]]}}, "second_layer": {"material": "Ge", "cell": "four atoms", "unstrained_a_by_Vegards_law_A": 5.65, "mean_strain_in_plane_percent": 0.0, "strain_along_growth_axis_percent": 0.0, "mean_tensile_stress_in_plane_GPa": -0.0, "mean_bond_lengths_A": {"Ge–Ge": 2.447}, "band_gap_eV": {"HSE06": 0.812, "HSE06 with spin–orbit coupling": 0.716}, "HSE06_valleys_above_conduction_edge_eV": {"L": [-0.0, -0.0, 0.0, 0.0], "Γ": [0.09], "Δ": [0.24, 0.24, 0.24], "X": [0.44, 0.44, 0.44]}, "r2SCAN_splitting_of_top_two_valence_bands_eV": 0.0, "structure_before_relaxing": {"cell_A": [[3.995, 0.0, 0.0], [0.0, 3.995, 0.0], [0.0, 0.0, 5.65]], "symbols": ["Ge", "Ge", "Ge", "Ge"], "positions_A": [[0.0, 0.0, 0.706], [1.998, 0.0, 2.119], [1.998, 1.998, 3.531], [0.0, 1.998, 4.944]]}, "structure_after_relaxing": {"cell_A": [[3.995, 0.0, 0.0], [0.0, 3.995, 0.0], [0.0, 0.0, 5.65]], "symbols": ["Ge", "Ge", "Ge", "Ge"], "positions_A": [[0.0, 0.0, 0.706], [1.998, 0.0, 2.119], [1.998, 1.998, 3.531], [0.0, 1.998, 4.944]]}}, "superlattice_before_relaxing": {"cell_A": [[7.99, 0.0, 0.0], [0.0, 7.99, 0.0], [0.0, 0.0, 34.054]], "symbols": ["Si", "Ge", "Sn", "Ge", "Ge", "Si", "Sn", "Si", "Ge", "Ge", "Si", "Si", "Si", "Sn", "Si", "Si", "Ge", "Ge", "Ge", "Ge", "Sn", "Si", "Ge", "Ge", "Si", "Ge", "Ge", "Ge", "Ge", "Si", "Ge", "Ge", "Si", "Ge", "Sn", "Ge", "Ge", "Ge", "Si", "Si", "Ge", "Ge", "Ge", "Ge", "Si", "Ge", "Ge", "Ge", "Ge", "Ge", "Ge", "Ge", "Ge", "Ge", "Ge", "Ge", "Ge", "Ge", "Ge", "Ge", "Ge", "Ge", "Ge", "Ge", "Ge", "Ge", "Ge", "Ge", "Ge", "Ge", "Ge", "Ge", "Ge", "Ge", "Ge", "Ge", "Ge", "Ge", "Ge", "Ge", "Ge", "Ge", "Ge", "Ge", "Ge", "Ge", "Ge", "Ge", "Ge", "Ge", "Ge", "Ge", "Ge", "Ge", "Ge", "Ge"], "positions_A": [[7.945, 7.959, 0.685], [1.949, 7.878, 2.066], [1.977, 2.018, 3.546], [7.891, 1.999, 5.087], [7.956, 7.911, 6.446], [1.888, 7.859, 7.885], [1.96, 1.911, 9.362], [7.89, 1.976, 10.817], [7.964, 4.034, 0.66], [1.998, 4.107, 2.03], [1.943, 5.967, 3.54], [7.974, 5.968, 4.953], [7.856, 4.049, 6.336], [1.968, 4.104, 7.764], [1.949, 6.072, 9.371], [7.978, 6.023, 10.698], [4.033, 7.955, 0.737], [6.035, 7.965, 2.132], [6.024, 1.996, 3.518], [4.105, 2.059, 4.986], [4.008, 7.946, 6.475], [6.084, 7.97, 7.948], [6.052, 2.021, 9.27], [4.104, 2.02, 10.791], [4.019, 4.042, 0.707], [5.992, 4.024, 2.108], [6.038, 5.995, 3.535], [3.992, 5.936, 4.845], [4.142, 4.042, 6.363], [6.044, 4.032, 7.835], [6.043, 5.98, 9.271], [4.006, 5.987, 10.669], [7.945, 7.959, 12.088], [1.949, 7.878, 13.469], [1.977, 2.018, 14.948], [7.891, 1.999, 16.489], [7.964, 4.034, 12.062], [1.998, 4.107, 13.433], [1.943, 5.967, 14.943], [7.974, 5.968, 16.355], [4.033, 7.955, 12.139], [6.035, 7.965, 13.534], [6.024, 1.996, 14.921], [4.105, 2.059, 16.389], [4.019, 4.042, 12.11], [5.992, 4.024, 13.51], [6.038, 5.995, 14.937], [3.992, 5.936, 16.248], [7.99, 7.99, 17.81], [1.998, 7.99, 19.222], [1.998, 1.998, 20.635], [7.99, 1.998, 22.047], [7.99, 7.99, 23.46], [1.998, 7.99, 24.872], [1.998, 1.998, 26.285], [7.99, 1.998, 27.697], [7.99, 7.99, 29.11], [1.998, 7.99, 30.522], [1.998, 1.998, 31.935], [7.99, 1.998, 33.347], [7.99, 3.995, 17.81], [1.998, 3.995, 19.222], [1.998, 5.993, 20.635], [7.99, 5.993, 22.047], [7.99, 3.995, 23.46], [1.998, 3.995, 24.872], [1.998, 5.993, 26.285], [7.99, 5.993, 27.697], [7.99, 3.995, 29.11], [1.998, 3.995, 30.522], [1.998, 5.993, 31.935], [7.99, 5.993, 33.347], [3.995, 7.99, 17.81], [5.993, 7.99, 19.222], [5.993, 1.998, 20.635], [3.995, 1.998, 22.047], [3.995, 7.99, 23.46], [5.993, 7.99, 24.872], [5.993, 1.998, 26.285], [3.995, 1.998, 27.697], [3.995, 7.99, 29.11], [5.993, 7.99, 30.522], [5.993, 1.998, 31.935], [3.995, 1.998, 33.347], [3.995, 3.995, 17.81], [5.993, 3.995, 19.222], [5.993, 5.993, 20.635], [3.995, 5.993, 22.047], [3.995, 3.995, 23.46], [5.993, 3.995, 24.872], [5.993, 5.993, 26.285], [3.995, 5.993, 27.697], [3.995, 3.995, 29.11], [5.993, 3.995, 30.522], [5.993, 5.993, 31.935], [3.995, 5.993, 33.347]]}, "superlattice_after_relaxing": {"cell_A": [[7.99, 0.0, 0.0], [0.0, 7.99, 0.0], [0.0, 0.0, 34.054]], "symbols": ["Si", "Ge", "Sn", "Ge", "Ge", "Si", "Sn", "Si", "Ge", "Ge", "Si", "Si", "Si", "Sn", "Si", "Si", "Ge", "Ge", "Ge", "Ge", "Sn", "Si", "Ge", "Ge", "Si", "Ge", "Ge", "Ge", "Ge", "Si", "Ge", "Ge", "Si", "Ge", "Sn", "Ge", "Ge", "Ge", "Si", "Si", "Ge", "Ge", "Ge", "Ge", "Si", "Ge", "Ge", "Ge", "Ge", "Ge", "Ge", "Ge", "Ge", "Ge", "Ge", "Ge", "Ge", "Ge", "Ge", "Ge", "Ge", "Ge", "Ge", "Ge", "Ge", "Ge", "Ge", "Ge", "Ge", "Ge", "Ge", "Ge", "Ge", "Ge", "Ge", "Ge", "Ge", "Ge", "Ge", "Ge", "Ge", "Ge", "Ge", "Ge", "Ge", "Ge", "Ge", "Ge", "Ge", "Ge", "Ge", "Ge", "Ge", "Ge", "Ge", "Ge"], "positions_A": [[7.995, 7.965, 0.693], [1.955, 7.861, 2.104], [1.978, 2.015, 3.557], [7.89, 1.993, 5.09], [7.951, 7.906, 6.448], [1.882, 7.856, 7.892], [1.953, 1.911, 9.371], [7.883, 1.983, 10.837], [7.978, 4.01, 0.662], [1.993, 4.111, 2.052], [1.946, 5.959, 3.569], [7.96, 5.967, 4.945], [7.849, 4.048, 6.33], [1.963, 4.104, 7.761], [1.943, 6.068, 9.376], [7.973, 6.017, 10.71], [3.987, 7.959, 0.717], [6.03, 7.987, 2.08], [6.022, 1.978, 3.527], [4.105, 2.052, 4.997], [4.01, 7.939, 6.487], [6.089, 7.969, 7.956], [6.059, 2.025, 9.273], [4.111, 2.023, 10.788], [4.001, 4.017, 0.721], [5.993, 3.983, 2.096], [6.039, 5.996, 3.488], [4.009, 5.935, 4.844], [4.148, 4.04, 6.366], [6.048, 4.029, 7.836], [6.049, 5.974, 9.27], [4.01, 5.988, 10.656], [7.929, 7.956, 12.093], [1.955, 7.881, 13.424], [2.0, 1.998, 14.918], [7.908, 2.015, 16.429], [7.961, 4.04, 12.1], [2.025, 4.115, 13.443], [1.968, 6.002, 14.918], [8.032, 5.988, 16.333], [4.051, 7.952, 12.128], [6.029, 7.957, 13.569], [5.995, 2.011, 14.935], [4.082, 1.995, 16.429], [4.022, 4.05, 12.098], [5.965, 4.04, 13.534], [6.02, 5.989, 15.007], [3.95, 6.006, 16.332], [7.983, 7.946, 17.759], [1.989, 7.994, 19.19], [1.99, 2.001, 20.609], [7.984, 2.001, 22.026], [7.992, 7.998, 23.454], [1.998, 7.997, 24.871], [1.995, 2.0, 26.286], [7.991, 1.994, 27.701], [7.991, 7.995, 29.128], [2.012, 7.988, 30.532], [2.006, 1.994, 31.948], [8.008, 1.957, 33.373], [7.987, 4.052, 17.779], [1.996, 4.001, 19.197], [1.999, 5.999, 20.616], [8.002, 5.996, 22.048], [7.992, 3.994, 23.451], [1.996, 3.991, 24.868], [1.996, 5.993, 26.285], [7.988, 5.995, 27.707], [7.989, 3.988, 29.115], [1.993, 3.992, 30.533], [2.003, 5.989, 31.948], [7.969, 6.024, 33.329], [4.006, 7.971, 17.8], [6.004, 7.953, 19.208], [6.001, 2.002, 20.583], [4.001, 1.999, 22.013], [3.993, 8.001, 23.451], [5.992, 7.993, 24.867], [5.994, 1.999, 26.284], [3.993, 2.002, 27.693], [3.993, 7.994, 29.1], [5.976, 8.004, 30.526], [5.984, 1.989, 31.981], [3.976, 2.023, 33.409], [4.0, 4.024, 17.788], [5.996, 4.041, 19.207], [5.994, 5.997, 20.661], [3.986, 5.998, 22.049], [3.993, 3.99, 23.449], [5.994, 3.995, 24.865], [5.993, 5.993, 26.283], [3.997, 5.987, 27.7], [3.995, 3.989, 29.122], [5.996, 3.978, 30.537], [5.986, 5.996, 31.913], [4.015, 5.958, 33.353]]}, "run_times": ["r²SCAN+rVV10 relaxation of a strained layer in VASP, 2 runs (4 to 32 atoms): 76 to 2,668 s each on 16 vCPUs (AMD EPYC, Intel Xeon).", "r²SCAN and HSE06 levels of a strained layer in VASP, 2 runs (4 to 32 atoms): 237 to 2,569 s each on 16 vCPUs (AMD EPYC, Intel Xeon).", "r²SCAN levels of a strained layer, without and with spin–orbit coupling, in VASP, 2 runs (4 to 32 atoms): 44 to 853 s each on 16 vCPUs (AMD EPYC).", "r²SCAN relaxation of the superlattice in VASP (96 atoms): 1,880 s on 60 vCPUs (AMD EPYC)."]}